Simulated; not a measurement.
{"formula": "HfZrCo", "space_group": "Ima2", "property": "electric field gradients and quadrupole couplings", "method": {"name": "r²SCAN", "program": "dft", "known_error": "In our tests on 74 crystals, none a known magnet or with a U, 83 quadrupole couplings lay typically 10% from the measured ones, but small ones can be far off, and in four salts with nearly degenerate d orbitals Fe's Mössbauer splittings were mostly 1.6 to 3 times too large."}, "notes": ["The gradients are for atoms at rest. Vzz is the tensor's principal value of largest size. A coupling is the size of eQVzz/h, for the isotope's tabulated quadrupole moment Q (Stone, IAEA, INDC(NDS)-0833, 2021).", "Spin–orbit coupling is left out, which can move the gradients at and beside Hf. In our tests it moved some heavy elements' by next to nothing, and Bi's in Bi₂Se₃ by over half.", "The remaining notes are on the crystal's structure and ground state.", "r²SCAN puts the magnetic metals Cr, Fe and Co too low in energy beside many of their compounds, so one that has been made can seem unstable, most of all where that element is among its competing phases.", "r²SCAN can give a metal moments that are too large, or that the real one lacks, and can choose the wrong order."], "caution": "Some of these results are doubtful; see the notes after them.", "values": {"sites": {"Hf": {"Vzz_1e21_V_per_m2": 20.9, "asymmetry": 0.91, "isotope": "177Hf", "quadrupole_coupling_size_MHz": 1706, "highest_NQR_line_MHz": 333}, "Zr": {"Vzz_1e21_V_per_m2": 8.9, "asymmetry": 0.67, "isotope": "91Zr", "quadrupole_coupling_size_MHz": 37.9, "highest_NQR_line_MHz": 10.6}, "Co": {"Vzz_1e21_V_per_m2": -2.21, "asymmetry": 0.08, "Vzz_axis": "towards a neighbouring Co", "isotope": "59Co", "quadrupole_coupling_size_MHz": 22.4, "highest_NQR_line_MHz": 4.81}}}, "structure": {"cell": {"a": 5.568, "b": 6.287, "c": 6.266}, "sites": [["Hf", "4b", 0.25, 0.1759, 0], ["Zr", "4b", 0.25, 0.6753, 0.1488], ["Co", "4a", 0, 0, 0.3221]], "relaxed_in": "r²SCAN", "starting_structure": "a calculated one from the Open Quantum Materials Database"}, "ground_state": {"method": "r²SCAN", "program": "dft", "energy_above_hull_meV_per_atom": 90, "magnetic_order": "antiferromagnetic"}, "notes_on_the_results": {"notes": ["Among the atoms of Co, Vzz lies along 2 different directions.", "By Löwdin's projections, Co's d orbitals hold 7.86 electrons, and dxy + dx²−y² − (dxz + dyz)/2 − dz² is +0.01, with z along the axis of Vzz. These counts move charge from anions to cations, so they compare only between sites with like neighbours, and to about 0.03 electron. A positive imbalance makes Vzz more positive, but uneven p orbitals, which aren't counted, often outweigh it.", "At Hf and Zr, a coarser mesh of k-points may change the gradient by up to a quarter, or by 0.04 × 10²¹ V/m² where it is small.", "The gradients are those of the magnetic state, whose order, uneven filling of the orbitals or slight distortion can give a site a gradient or an asymmetry that the structure's symmetry forbids. Where it makes a site's atoms differ, the largest is given. Vzz runs from −19.5 to +20.9 at Hf and from +8.26 to +8.90 at Zr. An NQR line leaves out the hyperfine field of that order, which would split it.", "Where the asymmetry is near 1, Vzz's sign and axis say little."]}, "run_times": {"this_property": ["r²SCAN single point with electric field gradients, 2 runs (12 atoms, spin-polarised): 2.3 min (384 k-points) and 3.5 min (864 k-points) on 16 vCPUs (AMD EPYC).", "r²SCAN single point (12 atoms, 384 k-points, spin-polarised): 1.9 min on 16 vCPUs (AMD EPYC).", "Together these used 2.1 vCPU-hours."]}}